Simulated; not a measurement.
{"formula": "Ba3In2Sb4", "space_group": "C2/m", "property": "optical response and colour of a metal", "method": {"name": "r²SCAN+rVV10", "program": "dft", "known_error": "In our tests on 21 metals, its reflectance near 633 nm missed the measured one by 4 percentage points in the median, but by 19 to 28 in copper, TiN and AuAl₂, and in an earlier test by 38 in VN."}, "notes": ["The spectrum is that of independent particles, without local fields or spin–orbit coupling. The free electrons' damping isn't calculated, but taken as 0.1 eV. The transitions between bands are smeared by 0.1 eV, and their lifetimes, which would smooth peaks and dips, are left out.", "A reflectance is a flat surface's at normal incidence, and the colour is that of its mirror reflection in daylight. They and ε are means over polarisations. The film is free-standing and has that mean ε, and the sunlight is AM1.5G. The sphere is far smaller than the wavelength, and a value for a range is a mean over photon energy."], "caution": "The crystal's structure or ground state is in some doubt; see the notes after the results.", "structure": {"cell": {"a": 15.607, "b": 4.701, "c": 10.699, "beta": 123.57}, "sites": [["Ba", "2a", 0, 0, 0], ["Ba", "4i", 0.3747, 0, 0.2767], ["In", "4i", 0.3186, 0, 0.6589], ["Sb", "4i", 0.0975, 0, 0.4078], ["Sb", "4i", 0.3134, 0, 0.9144]], "relaxed_in": "r²SCAN+rVV10", "starting_structure": "a calculated one from the Alexandria database"}, "values": {"unscreened_plasma_energy_of_free_electrons_eV": null, "polarisation_of_plasmon_and_onset": "none, as they are those of the mean ε", "lowest_plasmon_eV": null, "interband_onset_eV": null, "reflectance_percent": {"450 nm": 44, "550 nm": 44, "633 nm": 45, "650 nm": 45}, "permittivity_at_633_nm": {"ε1": 15, "ε2": 15}, "interband_ε2": {"0.5 eV": 2.1, "0.75 eV": 2.4, "1 eV": 2.6, "1.25 eV": 4.9, "1.5 eV": 9.3, "2 eV": 15, "3 eV": 13, "5 eV": 8.2}, "colour_CIELAB": {"L*": 73, "a*": 0, "b*": 1, "C*": 1}, "sunlight_absorbed_by_an_opaque_piece_percent": 59, "daylight_through_a_10_nm_film_percent": 27, "width_of_hyperbolic_range_eV": 0.0, "absorption_of_a_small_sphere_in_water_um2_per_um3": {"400 to 700 nm": 11, "700 to 1350 nm": 1.9}, "mean_interband_ε2_from_800_to_2500_nm": 4.2}, "ground_state": {"method": "r²SCAN+rVV10", "program": "dft", "energy_above_hull_meV_per_atom": 36, "magnetic_order": "none"}, "notes_on_the_results": {"notes": ["In this method it is a semimetal, whose few free carriers depend on how the Fermi level is smeared. Their plasma energy comes out about 1.0 eV (1.5 along b, 0.6 along a and 0.4 perpendicular to the ab plane), which is too rough to count as a value, and the plasmon gets none either.", "Up to 8 eV, the mean ε₂ of the transitions between bands has a local peak of 16 at 2.4 eV. It is already over 1 at 0.3 eV, the lowest energy that is looked at, so no onset is given.", "At 633 nm, depending on the polarisation, the reflectance runs from 42 to 50%, a contrast of 7 points by the unrounded values.", "The absorption of a small sphere of it in water has no strong, clear peak between 0.5 and 5 eV, but rises to 66 μm² per μm³ by 5 eV. The sphere's plasmon needs ε₁ near −3.5 and a small ε₂.", "From 3.85 eV to 4.20 eV, ε₁ is negative for one polarisation and positive for another, and that is the widest of several such stretches. But to count as hyperbolic it has to be larger in size than ε₂ in both, and no such range is 0.05 eV wide. Within that stretch it comes nearest at 4.04 eV, where ε is −1.9 + 14i at 12° from a and 1.9 + 13i at 46° from c.", "The remaining notes are on the crystal's structure and ground state.", "Another structure of this formula, one from Alexandria in space group Pnnm, lies 25 meV per atom below the crystal."]}, "run_times": {"this_property": ["r²SCAN+rVV10 single point with independent-particle optics (9 atoms, 200 k-points, 100-point k-mesh for the optics, 161 bands, k·p interpolation between the k-points): 67 s on 16 vCPUs (Intel Xeon)."]}}